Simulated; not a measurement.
{"formula": "NdNi2As2", "space_group": "I4/mmm", "property": "orbital make-up of the electronic states", "method": {"name": "r²SCAN, with Löwdin's projections of the states", "program": "our DFT code", "known_error": "In our tests on 61 crystals, our DFT code and VASP agreed within 0.05 eV on a centre and 1 point on a share nine times in ten, but another choice of orbitals often changes a share by 10 to 60% of itself, and typically moves a centre by 0.1 eV, or by 0.3 for an early metal's d and 0.7 for a metal's p."}, "notes": ["Our DFT code projects the states on free atoms' orbitals, made orthogonal by Löwdin's method, and our own script averages over energy, so counts and shares are approximate.", "A shell's centre is the mean energy of the middle 80% of its filled states, over all its element's atoms, and its marks are the means around their 10% and 90% points. Its count includes its share of the bonds, so a formally empty shell has one too.", "Energies are from the Fermi level, and states are counted down to −12 eV, or −17 for Nd 5d, As 4s and As 4p. A shell may have gaps between its marks, so its centre is a mean and needn't be a level. Weight in a distant band can pull a mark far out, and the centre too.", "Densities of states are of both spins, and are converged to about 5%, except beside narrow peaks and in dips. Those at the Fermi level are averaged over about 0.1 eV, so beside a steep edge they take in its tail.", "The rest of the states lies in shells that aren't named, such as most elements' outer s, or in no orbital, as between the atoms. Most metals' empty p shells aren't projected on, so their neighbours' counts and shares take in part of that weight.", "The d shell of Nd is wide enough to take in part of the neighbours' states, so its weight in the filled states and at the Fermi level can be too high.", "The remaining notes are on the crystal's structure and ground state.", "A real form can lie above another if it is made at high pressure or temperature. DFT can also misrank two forms, as r²SCAN puts rutile above anatase, and hcp Co above bcc.", "Nd is calculated as trivalent, with its 4f electrons held in the core, so their moment and levels are left out. Its PAW file is pslibrary's, regenerated with an added f projector that was set by agreement with VASP."], "caution": "The crystal's structure or ground state is in some doubt; see the notes after the results.", "values": {"filled_shells": {"Nd 5d": {"electrons_per_atom": 2.4, "centre_eV": -3.09, "lower_mark_eV": null, "upper_mark_eV": -0.5}, "Ni 3d": {"electrons_per_atom": 8.9, "centre_eV": -2.13, "lower_mark_eV": -4.0, "upper_mark_eV": -0.8}, "As 4s": {"electrons_per_atom": 1.6, "centre_eV": -12.3, "lower_mark_eV": -13.4, "upper_mark_eV": -8.0}, "As 4p": {"electrons_per_atom": 3.7, "centre_eV": -4.65, "lower_mark_eV": -6.5, "upper_mark_eV": -1.9}}, "states_at_the_fermi_level_per_eV_per_atom": 0.37, "mean_states_per_eV_per_atom_in_ranges_from_the_fermi_level": {"−1.5 to 0 eV": 0.77, "−0.3 to 0 eV": 0.4, "0 to 0.3 eV": 0.36, "0 to 1.5 eV": 0.36}, "shares_at_the_fermi_level_percent": {"Ni 3d": 47, "As 4p": 23, "Nd 5d": 21, "As 4s": 3, "the rest": 6}, "states_at_the_fermi_level_per_eV_per_atom_of_its_element": {"Nd 5d": 0.38, "Ni 3d": 0.44, "As 4s": 0.027, "As 4p": 0.21}}, "structure": {"cell": {"a": 4.082, "c": 9.983}, "sites": [["Nd", "2a", 0, 0, 0], ["Ni", "4d", 0, 0.5, 0.25], ["As", "4e", 0, 0, 0.3663]], "relaxed_in": "r²SCAN", "starting_structure": "a calculated one from the Materials Project"}, "ground_state": {"method": "r²SCAN", "program": "our DFT code", "energy_above_hull_meV_per_atom": 23, "magnetic_order_without_4f_moments": "none"}, "notes_on_the_results": {"notes": ["Part of Nd 5d lies far down, among the s bands, which pull its lower mark down to −9.5 eV, so that isn't given as a value.", "Within 1.5 eV of the Fermi level the density of states, per eV and atom and averaged over about 0.1 eV, is highest (1.87) at −0.80 eV. It stays above half of that from −0.97 to −0.63 eV. Within 1.5 eV of the Fermi level it is lowest (0.25) at +1.40 eV.", "The remaining notes are on the crystal's structure and ground state.", "The crystal lies 23 meV per atom above another structure of this formula, a measured one (COD 1540174) in space group P4/nmm."]}, "run_times": {"this_property": ["Our DFT code, r²SCAN single point with density of states (5 atoms, 9×9×9 k-mesh, 17×17×17 k-mesh for the density of states): 41 s on 4 vCPUs (AMD EPYC)."]}}